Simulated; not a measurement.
{"formula": "LaIr4In", "space_group": "F-43m", "property": "orbital make-up of the electronic states", "method": {"name": "r²SCAN, with Löwdin's projections of the states", "program": "our DFT code", "known_error": "In our tests on 61 crystals, our DFT code and VASP agreed within 0.05 eV on a centre and 1 point on a share nine times in ten, but another choice of orbitals often changes a share by 10 to 60% of itself, and typically moves a centre by 0.1 eV, or by 0.3 for an early metal's d and 0.7 for a metal's p."}, "notes": ["Our DFT code projects the states on free atoms' orbitals, made orthogonal by Löwdin's method, and our own script averages over energy, so counts and shares are approximate.", "A shell's centre is the mean energy of the middle 80% of its filled states, over all its element's atoms, and its marks are the means around their 10% and 90% points. Its count includes its share of the bonds, so a formally empty shell has one too.", "Energies are from the Fermi level, and states are counted down to −12 eV, or −17 for La 5d, In 5s and In 5p. A shell may have gaps between its marks, so its centre is a mean and needn't be a level. Weight in a distant band can pull a mark far out, and the centre too.", "Densities of states are of both spins, and are converged to about 5%, except beside narrow peaks and in dips. Those at the Fermi level are averaged over about 0.1 eV, so beside a steep edge they take in its tail.", "The rest of the states lies in shells that aren't named, such as most elements' outer s, or in no orbital, as between the atoms. Most metals' empty p shells aren't projected on, so their neighbours' counts and shares take in part of that weight.", "The d shell of La is wide enough to take in part of the neighbours' states, so its weight in the filled states and at the Fermi level can be too high.", "The f shell of La is empty in the free atom, so its count is mixed in from other states, and its weight in the filled states and at the Fermi level depends much on the projection.", "These states are calculated without spin–orbit coupling, which would split In 5p and Ir 5d."], "values": {"filled_shells": {"La 5d": {"electrons_per_atom": 2.5, "centre_eV": -3.08, "lower_mark_eV": -6.3, "upper_mark_eV": -0.7}, "La 4f": {"electrons_per_atom": 0.2, "centre_eV": -1.85, "lower_mark_eV": -4.5, "upper_mark_eV": -0.3}, "Ir 5d": {"electrons_per_atom": 7.9, "centre_eV": -2.73, "lower_mark_eV": -5.3, "upper_mark_eV": -0.5}, "In 5s": {"electrons_per_atom": 1.1, "centre_eV": -6.11, "lower_mark_eV": -8.0, "upper_mark_eV": -1.4}, "In 5p": {"electrons_per_atom": 1.9, "centre_eV": -3.94, "lower_mark_eV": -8.9, "upper_mark_eV": -1.5}}, "states_at_the_fermi_level_per_eV_per_atom": 1.14, "mean_states_per_eV_per_atom_in_ranges_from_the_fermi_level": {"−1.5 to 0 eV": 1.19, "−0.3 to 0 eV": 1.34, "0 to 0.3 eV": 1.12, "0 to 1.5 eV": 0.59}, "shares_at_the_fermi_level_percent": {"Ir 5d": 83, "La 5d": 7, "In 5s": 3, "In 5p": 2, "La 4f": 1, "the rest": 4}, "states_at_the_fermi_level_per_eV_per_atom_of_its_element": {"La 5d": 0.45, "La 4f": 0.092, "Ir 5d": 1.42, "In 5s": 0.19, "In 5p": 0.15}}, "structure": {"cell": {"a": 7.584}, "sites": [["La", "4a", 0, 0, 0], ["Ir", "16e", 0.6242, 0.6242, 0.6242], ["In", "4c", 0.25, 0.25, 0.25]], "relaxed_in": "r²SCAN", "starting_structure": "a calculated one from the Alexandria database"}, "ground_state": {"method": "r²SCAN", "program": "our DFT code", "energy_above_hull_meV_per_atom": 109, "magnetic_order": "none"}, "notes_on_the_results": {"notes": ["Within 1.5 eV of the Fermi level the density of states, per eV and atom and averaged over about 0.1 eV, is highest (1.92) at −0.75 eV. It stays above half of that from −1.18 to −0.53 eV. Within 1.5 eV of the Fermi level it is lowest (0.27) at +0.80 eV."]}, "run_times": {"this_property": ["Our DFT code, r²SCAN single point with density of states (6 atoms, 8×8×8 k-mesh, 15×15×15 k-mesh for the density of states): 23 s on 4 vCPUs (AMD EPYC)."]}}